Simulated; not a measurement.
{"formula": "LiV3O8", "space_group": "P2_1/m", "property": "relaxed structure and ground state", "method": {"name": "AM05", "program": "VASP 6.6.1", "in_general": "The crystal is relaxed with density functional theory in VASP, a plane-wave PAW code, using AM05, a GGA functional, with spin. DFT starts from a learned potential's guess (PET-MAD or PET-OMat) where that lies near the starting structure, and from the starting structure too where the guess goes far. A few collinear magnetic orders are tried wherever a moment survives, and the relaxation keeps the starting symmetry unless such an order lowers it. All this is at 0 K, for perfectly ordered crystals, without zero-point energy, spin–orbit coupling, a Hubbard U or long-range dispersion forces. VASP gives the energies, forces and stresses, and our own optimiser moves the atoms and the cell, with the stress corrected for the finite cutoff."}, "structure": {"cell": {"a": 6.847, "b": 3.551, "c": 11.764, "beta": 104.96}, "sites": [["Li", "2e", 0.1802, 0.25, 0.1835], ["V", "2e", 0.6915, 0.25, 0.0386], ["V", "2e", 0.7297, 0.25, 0.3086], ["V", "2e", 0.8788, 0.25, 0.5817], ["O", "2e", 0.0478, 0.25, 0.4284], ["O", "2e", 0.1845, 0.25, 0.6745], ["O", "2e", 0.3957, 0.25, 0.9597], ["O", "2e", 0.5046, 0.25, 0.2256], ["O", "2e", 0.6789, 0.25, 0.4542], ["O", "2e", 0.7799, 0.25, 0.6915], ["O", "2e", 0.8174, 0.25, 0.9402], ["O", "2e", 0.8643, 0.25, 0.174]], "relaxed_in": "AM05", "starting_structure": "a calculated one from the Materials Project", "before_relaxation": {"space_group": "P2_1/m", "cell": {"a": 6.658, "b": 3.557, "c": 11.718, "beta": 104.44}, "sites": [["Li", "2e", 0.1839, 0.25, 0.1822], ["V", "2e", 0.6966, 0.25, 0.0385], ["V", "2e", 0.7292, 0.25, 0.307], ["V", "2e", 0.8699, 0.25, 0.5809], ["O", "2e", 0.0508, 0.25, 0.4286], ["O", "2e", 0.1827, 0.25, 0.6751], ["O", "2e", 0.3929, 0.25, 0.9582], ["O", "2e", 0.5001, 0.25, 0.2186], ["O", "2e", 0.6666, 0.25, 0.4515], ["O", "2e", 0.764, 0.25, 0.691], ["O", "2e", 0.8253, 0.25, 0.9375], ["O", "2e", 0.8752, 0.25, 0.1745]]}}, "values": {"volume_Å3_per_atom": 11.52, "density_g_per_cm3": 3.46, "band_gap_eV": 1.57, "least_direct_gap_eV": 1.9, "magnetic_order": "none"}, "notes_on_the_results": {"notes": ["Relaxed LiV₃O₈: space group P2_1/m, 24 atoms in the primitive cell, 11.52 Å³ per atom, 3.46 g/cm³", "Neighbours: Li has 6 O at 2.14 to 2.30 Å [LiO₆ octahedron, angles 78 to 102°]. V1 has 5 O at 1.61 to 2.00 Å [distorted VO₅ square pyramid]. V2 has 6 O (1 at 1.60 and 5 at 1.83 to 2.27 Å) [VO₆ octahedron, uneven bonds, angles 73 to 107°]. V3 has 6 O (4 at 1.61 to 1.86, 1 at 2.10 and 1 at 2.38 Å) [VO₆ octahedron, uneven bonds, angles 76 to 107°]. O1 has 4 V (2 at 1.86, 1 at 2.27 and 1 at 2.38 Å, the nearest two 146° apart). O2 has 3 V (2 at 1.86 and 1 at 2.10 Å, the nearest two 144° apart). O3 has 3 V (2 at 1.88 and 1 at 2.00 Å). O4 has 1 V at 1.60 Å and 1 Li at 2.15 Å. O5 has 2 V at 1.75 and 1.83 Å (120° apart). O6 and O7 have 1 V at 1.61 Å and 2 Li at 2.28 to 2.30 Å. O8 has 2 V at 1.72 and 2.03 Å and 1 Li at 2.14 Å. The shortest V–V distance is 3.10 Å, Li–V 3.34 Å and Li–Li 3.55 Å.", "Elemental O couldn't be calculated in AM05, so there is no formation energy.", "Magnetism: no moments survive from a start with parallel spins.", "Band gap (AM05): 1.57 eV, indirect, from a point near k = (0.5, 0.44, −0.5) to the zone-boundary point k = (0.5, 0, 0). The least direct gap is 1.90 eV, at the zone-boundary point k = (0.5, 0, 0). Here k is in the reciprocal axes of the conventional cell."]}, "run_times": {"this_calculation": ["The learned potential PET-OMat, first guess at the structure, which DFT may not use (24 atoms): 15 s on 4 vCPUs (AMD EPYC).", "VASP, AM05 single point, 2 runs (24 atoms): 2.0 min (72 k-points) and 14 min (18 k-points, spin-polarised, light settings) on 32 vCPUs (AMD EPYC).", "The learned potential PET-OMat, finite-difference Hessian to precondition DFT's relaxation (24 atoms): 15 s on 4 vCPUs (AMD EPYC).", "VASP, AM05 relaxation (24 atoms, 18 k-points, 5 steps): 7.6 min on 32 vCPUs (AMD EPYC).", "VASP, AM05 single point with band energies (24 atoms, 40 k-points, bands at 119 k-points): 6.8 min on 32 vCPUs (AMD EPYC).", "Together these used 16 vCPU-hours."]}}